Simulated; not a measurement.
{"material": "amorphous Ta₅₆Pb₂₉Ti₈Ge₇ oxide", "nominal_atomic_percent": {"Ge": 2.34, "O": 66.56, "Pb": 9.7, "Ta": 18.73, "Ti": 2.68}, "how_its_cells_were_made": "The learned potential PET-MAD-S 1.6 cooled 6 melts of about 98 atoms (starting temperature 4200 to 4500 K) at 93 to 99 K/ps, with its pressure corrected to DFT's, to 45% of their starting temperature, and then to 300 K in a few ps. VASP, in r²SCAN+rVV10 without spin, then relaxed each glass's atoms and volume at 0 K. Springs kept the hot anions from pairing. So fast a quench leaves more disorder than a real glass has, and the composition may really crystallise or unmix.", "cell": "Number 1 of 6. One cell's values scatter about the glass's.", "atoms_in_the_cell": {"Ge": 2, "O": 65, "Pb": 10, "Ta": 18, "Ti": 3}, "structure": {"method": "A learned potential's quench, last relaxed in r²SCAN+rVV10 by our DFT code.", "cubic_cell_side_angstrom": 11.507, "positions_angstrom": {"Ge": [[3.05, 5.46, 4.61], [8.77, 11.23, 0.04]], "O": [[4.97, 4.82, 9.41], [4.93, 1.02, 11.25], [6.96, 5.2, 3.29], [6.38, 0.72, 2.26], [3.27, 3.31, 10.71], [10.22, 6.91, 4.65], [0.82, 1.07, 6.08], [7.18, 1.5, 8.27], [7.14, 8.6, 7.42], [8.7, 10.65, 6.43], [2.97, 8.11, 2.21], [11.15, 4.1, 6.6], [10.56, 8.97, 2.82], [1.17, 3.3, 1.83], [9.59, 1.81, 6.83], [6.69, 6.98, 9.74], [9.06, 11.15, 1.9], [0.52, 6.51, 6.57], [0.89, 7.02, 1.21], [0.25, 11.36, 3.58], [2.64, 4.82, 6.16], [2.25, 1.36, 3.74], [8.06, 4.88, 0.11], [5.55, 9.57, 2.4], [11.47, 5.64, 9.01], [1.36, 3.26, 8.18], [3.29, 5.1, 1.39], [10.45, 10.35, 11.49], [7.27, 2.05, 5.3], [6.28, 11.26, 6.15], [8.81, 4.9, 5.15], [5.32, 8.95, 5.2], [7.64, 10.24, 3.97], [7.61, 4.88, 8.7], [1.46, 0.32, 10.59], [3.13, 10.08, 3.87], [5.79, 6.3, 6.94], [5.7, 3.31, 1.76], [8.29, 7.26, 2.0], [10.8, 2.59, 4.03], [2.71, 5.76, 8.84], [3.46, 7.17, 4.85], [7.36, 10.19, 0.34], [1.07, 9.79, 5.71], [7.73, 7.78, 4.89], [8.1, 1.44, 0.24], [3.6, 9.75, 0.01], [11.27, 1.34, 8.81], [5.19, 6.98, 2.67], [1.09, 8.12, 10.42], [1.16, 9.92, 1.24], [11.34, 1.05, 1.39], [4.3, 4.57, 3.83], [6.49, 3.07, 10.54], [11.0, 5.08, 0.52], [9.9, 7.16, 11.05], [3.51, 7.19, 11.09], [1.61, 5.49, 3.56], [3.43, 0.24, 6.06], [9.31, 0.19, 9.89], [0.09, 9.99, 8.64], [9.65, 5.24, 2.68], [9.16, 6.66, 7.38], [1.65, 5.22, 11.08], [5.43, 5.52, 0.27]], "Pb": [[5.07, 1.18, 4.67], [10.7, 9.2, 6.8], [5.69, 8.21, 0.19], [8.69, 2.52, 9.62], [4.71, 2.33, 9.18], [0.77, 8.0, 3.94], [1.04, 2.83, 10.66], [2.98, 0.21, 0.83], [8.57, 3.1, 3.59], [4.18, 7.84, 6.97]], "Ta": [[1.45, 5.18, 1.66], [11.43, 2.21, 7.13], [4.36, 8.56, 3.48], [10.22, 5.76, 6.15], [9.28, 5.95, 0.93], [7.85, 0.92, 6.66], [3.67, 5.26, 10.76], [2.28, 8.5, 0.46], [2.05, 11.26, 4.98], [0.14, 6.52, 10.65], [11.32, 11.23, 9.9], [7.25, 6.69, 7.96], [0.54, 1.82, 2.96], [8.36, 6.43, 3.75], [10.98, 10.53, 2.01], [1.44, 5.12, 7.67], [7.15, 9.53, 5.73], [6.25, 1.92, 0.67]], "Ti": [[6.63, 5.02, 10.27], [7.17, 10.59, 2.29], [5.3, 5.14, 2.36]]}}, "density": {"method": "The volume that VASP's r²SCAN+rVV10 gave after the learned potential's quench.", "known_error": "It was 4% from the measured density (root mean square) in 45 oxide glasses and dense films.", "g_per_cm3": 7.26}, "thermal_conductivity": {"method": "Calculated by the harmonic theory of Allen and Feldman, in r²SCAN+rVV10 without spin, by our plane-wave PAW DFT code. That relaxed the cell's atoms again at its volume, to 0.003 eV/Å, and found its force constants by perturbation theory, at 500 eV and Γ. They were interpolated to 4×4×4 wavevectors, with the long-ranged forces of the Born charges. A mode's diffusivity sums its couplings to the others by the heat flux, and we gave that sum's delta function a Gaussian's standard deviation of 1 meV, which is four spacings of the lower half of the modes. The modes have Bose–Einstein statistics, and the structure is frozen at every temperature. Anharmonicity, the long free paths of sound waves, any electrons' heat and a film's interfaces are left out.", "known_error": "It usually reads low, and it failed its check on films. For about 55 bulk oxide glasses at room temperature, it gave a median 0.8 of the measured value, and 0.65 to 1.1 for eight in ten. About a quarter of those were measured as diffusivities, which we multiplied by our own heat capacities. For 19 oxide and nitride films the median was 0.8 too, but that range was 0.5 to 1.6, and it predicted the changes between one laboratory's films no better than assuming none. In–Zn and In–Ga–Zn oxides read 0.45 to 0.75, and no oxide of Hf or Zr could be checked. Other temperatures are nearly unchecked, and the cold values can be much lower still, as Si₃N₄'s was at 100 K.", "at_300_k_w_per_m_k": 0.532, "along_x_y_and_z_at_300_k_w_per_m_k": [0.553, 0.531, 0.51], "by_temperature_w_per_m_k": {"100 K": 0.278, "150 K": 0.374, "200 K": 0.444, "250 K": 0.495, "300 K": 0.532, "400 K": 0.579, "500 K": 0.607, "600 K": 0.623}}, "dielectric_response": {"method": "Perturbation theory in r²SCAN+rVV10 by our DFT code, on a shifted 2×2×2 mesh, with the ions' part from the harmonic modes at Γ. One soft mode can dominate that part in a cell.", "known_error": "These weren't themselves checked against measurements. In 356 oxide cells both constants were a median 2% above those of a method in VASP, whose static constant erred by about 25% against measured oxides. That one was 1.6 to 1.8 times too high for five of nine films with much La or Zr, and only 0.4 to 0.6 of the four highest measured constants, those of Nb₂O₅, SrTa₂O₆, LaLuO₃ and a bismuth borate.", "electronic_dielectric_constant": 4.26, "static_dielectric_constant": 21.5, "mean_born_charges_e": {"Ge": 3.8, "O": -2.48, "Pb": 3.16, "Ta": 5.87, "Ti": 5.38}}, "run_times": ["r²SCAN+rVV10 relaxation, perturbation theory with a field and Allen–Feldman sums in our DFT code (98 atoms): 672 s on 16 vCPUs (AMD EPYC)."]}